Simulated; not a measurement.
{"formula": "Au2InSb", "space_group": "P-6m2", "property": "relaxed structure and formation energy", "method": {"name": "r²SCAN", "program": "dft", "known_error": "On compounds other than oxides and halides in our tests, it missed measured formation enthalpies by 0.06 eV per atom and volumes by 1.6% on average. Its competing phases and elements may have used one too. Put on one zero, their energies agreed within 0.13 meV per atom in nine of ten, but about one magnetic run in fifty ended in another state."}, "notes": ["A learned potential took the relaxation's first steps, and DFT finished it. No distortion of lower symmetry was looked for, except any that an order of spins or orbitals brings, so the crystal may be unstable against one.", "The values with spin–orbit coupling rest on a further run, with no atom moved. All the others leave it out.", "The hull is built from a list of measured and predicted phases of these elements, in the same method. Most of those were relaxed by a learned potential and then loosely by DFT, which in a few left the potential's cell as it was.", "In our tests the cohesive energies of 22 transition metals missed by 0.4 eV per atom on average, and a compound carries its elements' errors in proportion.", "The states at the Fermi level are averaged over about 0.1 eV.", "The formation energy is relative to fcc Au, tetragonal In and rhombohedral Sb."], "caution": "Some of these results are doubtful; see the notes after them.", "values": {"formation_energy_eV_per_atom": -0.167, "energy_above_hull_meV_per_atom": 0, "cohesive_energy_eV_per_atom": 3.11, "band_gap_eV": 0.0, "states_at_fermi_level_per_eV_per_atom": 0.32, "unenhanced_sommerfeld_coefficient_mJ_per_K2_per_mol_of_atoms": 0.76, "density_g_per_cm3": 11.43, "volume_Å3_per_atom": 22.91, "magnetic_order": "none", "formation_energy_with_spin_orbit_eV_per_atom": -0.177, "band_gap_with_spin_orbit_eV": 0.0, "states_at_fermi_level_with_spin_orbit_per_eV_per_atom": 0.32, "dimensions_of_bonding": 3, "is_polar": false, "nearest_neighbours_Å": {"Au–Au": 2.77, "Au–In": 2.87, "Au–Sb": 2.88}, "neighbours": {"Au": "2 Au at 2.77 and 2.82 Å, 3 In at 2.87 Å and 3 Sb at 2.88 Å", "In": "6 Au at 2.87 Å", "Sb": "6 Au at 2.88 Å"}, "shortest_distances_of_other_pairs_Å": {"In–Sb": 3.76}, "lowest_mixture_of_other_formulas": [{"formula": "Au3In2Sb", "space_group": "Cmcm", "share_of_atoms": 0.66, "formation_energy_eV_per_atom": -0.202, "structure_is_from": "Alexandria"}, {"formula": "AuSb2", "space_group": "Pa-3", "share_of_atoms": 0.21, "formation_energy_eV_per_atom": -0.059, "structure_is_from": "the Materials Project"}, {"formula": "Au10In3", "space_group": "P6_3/m", "share_of_atoms": 0.13, "formation_energy_eV_per_atom": -0.131, "structure_is_from": "the Materials Project"}], "energy_above_that_mixture_meV_per_atom": -4}, "structure": {"cell": {"a": 4.352, "c": 5.586}, "sites": [["Au", "2g", 0, 0, 0.2479], ["In", "1c", "1/3", "2/3", 0], ["Sb", "1f", "2/3", "1/3", 0.5]], "relaxed_in": "r²SCAN", "before_relaxation": {"source": "a guess, made by putting other elements into another crystal's structure, and relaxing or resizing it with learned potentials", "space_group": "P-6m2", "cell": {"a": 4.315, "c": 5.619}, "sites": [["Au", "2g", 0, 0, 0.2483], ["In", "1c", "1/3", "2/3", 0], ["Sb", "1f", "2/3", "1/3", 0.5]]}}, "notes_on_the_results": {"notes": ["Learned potentials relaxed some other structures of this formula and put them higher, and DFT didn't calculate them, so one may still be lower. The nearest is in space group Pm, and is estimated to lie about 45 meV per atom higher.", "The relaxed crystal is itself among the listed phases, one built by analogy with a form of Pt₂InSb.", "No lower state came from starting with parallel spins."]}, "run_times": {"relaxation_and_ground_state": ["The learned potential PET-MAD, first guess at the structure, which DFT may not use (4 atoms): 10 s on 4 vCPUs (Intel Xeon).", "r²SCAN single point, 4 runs (4 atoms): from 9 s (448 k-points, spin-polarised, light settings) to 11 s (108 k-points, spin-polarised) on 4 vCPUs (AMD EPYC), summing to 39 s.", "r²SCAN relaxation (4 atoms, 567 k-points, 5 steps): 18 s on 4 vCPUs (AMD EPYC).", "r²SCAN relaxation (4 atoms, 2,700 k-points, 3 steps): 12 s on 16 vCPUs (AMD EPYC).", "r²SCAN single point with band energies (4 atoms, 567 k-points, bands at 201 k-points): 19 s on 4 vCPUs (AMD EPYC).", "r²SCAN single point with density of states (4 atoms, 1,859 k-points): 20 s on 4 vCPUs (AMD EPYC).", "r²SCAN+SOC single point with density of states (4 atoms, 1,859 k-points): 16 s on 16 vCPUs (AMD EPYC).", "Together these used 15 vCPU-minutes."]}}